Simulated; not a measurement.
{"formula": "Ta4FeC2", "space_group": "Cmcm", "property": "Bader charges", "method": {"name": "r²SCAN, with Bader's analysis of the density", "program": "our DFT code", "known_error": "In our tests on over 100 crystals, our DFT code's and VASP's mean charges of an element differed by 0.01 e in the median, and by about 0.3 e at most, in perchlorates, where our DFT code's match a calculation with all the electrons."}, "notes": ["Sites are numbered by element in the order of the structure's list, and are given only where an element's atoms differ by 0.05 e or more.", "A Bader charge is not an oxidation state: in a salt it's usually smaller, and in an alloy it also counts how the atoms share the space.", "Our own script averages the atoms' charges, and gives any maximum of the density on a bond between two like atoms of a non-metal or metalloid to those atoms.", "Electrons between the atoms, as in an electride, count as an atom's unless the density has a maximum there.", "The values leave out spin–orbit coupling.", "The remaining notes are on the crystal's structure and ground state.", "r²SCAN puts the magnetic metals Cr, Fe and Co too low in energy beside many of their compounds, so one that has been made can seem unstable, most of all where that element is among its competing phases.", "r²SCAN can give a metal moments that are too large, or that the real one lacks, and can choose the wrong order."], "structure": {"cell": {"a": 3.153, "b": 10.592, "c": 11.136}, "sites": [["Ta", "4a", 0, 0, 0], ["Ta", "4c", 0, 0.4278, 0.25], ["Ta", "8f", 0, 0.2697, 0.611], ["Fe", "4c", 0, 0.1092, 0.25], ["C", "8f", 0, 0.3648, 0.0618]], "relaxed_in": "r²SCAN", "starting_structure": "a calculated one from the Alexandria database"}, "values": {"mean_charges_e": {"Ta": 1.34, "Fe": -1.27, "C": -2.04}, "charges_of_unlike_sites_e": {"Ta1": 1.57, "Ta2": 1.08, "Ta3": 1.34}, "mean_basin_volumes_Å3": {"Ta": 13.5, "Fe": 16.0, "C": 11.5}}, "ground_state": {"method": "r²SCAN", "program": "our DFT code", "energy_above_hull_meV_per_atom": 104, "magnetic_order": "ferromagnetic"}, "run_times": {"this_property": ["Our DFT code, r²SCAN single point with Bader charges (14 atoms, 576 k-points, spin-polarised): 73 s on 16 vCPUs (AMD EPYC)."]}}